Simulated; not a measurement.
{"formula": "Ca2MnIr3", "space_group": "R-3m", "property": "surface energy and work function", "of": {"face": "(0 1 -1 2)", "termination": "half a plane of MnIr, with Ca at 0.92 Å beneath it as cut"}, "method": {"name": "r²SCAN on a slab", "program": "dft", "known_error": "In our r²SCAN tests on four faces of Fe and Ni, work functions were 0.25 to 1.0 eV too low, and Fe's mean surface energy matched measurement; other magnets' are untested."}, "notes": ["The slab was started in the crystal's magnetic order, and no other was tried at the face.", "The surface stress is rough: in our test on one face of a metal, it went from 0.8 to 1.9 N/m with the mesh and the thickness.", "The moments are sizes, for each element's outermost atoms, however deep those lie. Each is within a sphere whose radius is about 0.4 of its atom's shortest bond, so a change in that bond at the face changes the value by that alone.", "The cut leaves half of one plane on each side, and a face that ends in a whole plane can have very different values.", "The cut breaks 24.6 Ca–Ir (3.06 to 3.13 Å), 10.5 Ca–Mn (3.18 to 3.19 Å), 7.0 Ca–Ca (3.08 to 3.32 Å), 7.0 Ir–Ir (2.72 Å) and 7.0 Mn–Ir (2.61 Å) bonds per nm², for the two new faces together.", "The slab is bare and stoichiometric. A learned potential (PET-OMat) chose its cut and starting positions, from which r²SCAN relaxed it. A reconstruction may have been missed, and no other thickness was tried.", "The values leave out spin–orbit coupling.", "The remaining notes are on the crystal's structure and ground state.", "r²SCAN can give a metal moments that are too large, or that the real one lacks, and can choose the wrong order."], "caution": "The crystal's structure or ground state is in some doubt; see the notes after the results.", "structure": {"cell": {"a": 5.446, "c": 12.493}, "sites": [["Ca", "6c", 0, 0, 0.3769], ["Mn", "3a", 0, 0, 0], ["Ir", "9d", 0.5, 0, 0.5]], "relaxed_in": "r²SCAN", "starting_structure": "a calculated one from the Alexandria database", "slab": {"atoms": 48, "thickness_A": 15.0, "surface_cell": {"a": 5.22, "b": 10.92, "gamma": 90.0}}}, "values": {"surface_energy_J_per_m2": 1.48, "work_function_eV": 3.34, "tensile_surface_stress_averaged_over_directions_N_per_m": 1.7, "outer_atoms_move_out_from_slab_middle_A": {"Mn": -0.11, "Ir": -0.28}, "moment_within_spheres_of_topmost_atoms_μB": {"Mn": 3.94}, "their_moment_within_spheres_in_the_crystal_μB": {"Mn": 3.61}}, "ground_state": {"method": "r²SCAN", "program": "dft", "energy_above_hull_meV_per_atom": 0, "magnetic_order": "antiferromagnetic"}, "notes_on_the_results": {"notes": ["Another cut of this face gives 1.52 J/m², as the mean of its two sides.", "The remaining notes are on the crystal's structure and ground state.", "In its magnetic order, a distortion strains the crystal by up to 0.3%, which is averaged out in the structure that is given."]}, "run_times": {"this_property": ["The learned potential PET-OMat, first guess at the structure, which DFT may not use (12 atoms): 11 s on 4 vCPUs (AMD EPYC).", "The learned potential PET-OMat, screening and relaxations of candidate slabs, 3 runs (at most 96 atoms): from 58 s (1 face) to 3.5 min (12 faces) on 16 vCPUs (AMD EPYC), summing to 5.5 min.", "r²SCAN relaxation in a fixed cell, 6 runs (spin-polarised, cell with vacuum): from 91 s (24 atoms, 49 k-points, 5 steps) to 11 min (72 atoms, 20 k-points, 8 steps) on 16 vCPUs (AMD EPYC), summing to 33 min.", "r²SCAN single point, 11 runs (spin-polarised): from 49 s (12 atoms, 990 k-points) to 7.3 min (72 atoms, 35 k-points, cell with vacuum) on 16 vCPUs (AMD EPYC), summing to 26 min.", "Together these used 17 vCPU-hours.", "These runs were for 6 cuts of its faces together."]}}